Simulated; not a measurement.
{"material": "amorphous Pr₀.₇Al₀.₃O₁.₅ on 4H-SiC", "family": "amorphous insulators on GaN and silicon carbide", "design": {"channel": "4H-SiC", "host": "Pr", "guest": "Al", "share": 0.3, "nitrogen": 0}, "what": "band alignment of amorphous Pr₀.₇Al₀.₃O₁.₅ on 4H-SiC(0001)", "method": "The line-up is the mean of 10 stacks in r²SCAN, and the insulator's edges are the median of 6 vibrating cells in dielectric-dependent PBE0. All were quenched with the learned potential PET-MAD. The channel's edges are HSE06's, with spin–orbit coupling. The code is our DFT code, but for the channel's lattice and spin–orbit shift and the permittivity, which are VASP's. The interfaces are abrupt, with no interlayer. A stack has a gap if r²SCAN gives it over 0.3 eV at its one k-point. The others are averaged in, and the barriers are unsound if they are the majority. The optical permittivity is from r²SCAN in VASP.", "check_against_measurements": {"summary": "Barriers for holes were compared with 18 photoemission values from three groups, mostly of simple oxides on GaN. A change of insulator within one group's values was 0.63 eV off, against 1.03 eV for predicting no change, but among the metal oxides alone it was hardly better than predicting no change. Barriers for electrons failed the same check (1.6 eV off, no better than no change), and oxynitrides, the interface's own dipole and the other properties are unchecked.", "properties": {"barrier for holes": {"bar": "missed, with an error in a change of 0.63 eV, where 0.5 was allowed and predicting no change gives 1.03", "least_change_taken_as_resolved": "0.65 eV"}}, "failed": {"barrier for electrons": "an error in a change of 1.63 eV, against a bar of 0.50 and 1.60 for predicting no change"}}, "known_limit": "Against 12 measured cases on GaN and SiC, ten of this method's conduction edges were within about 0.8 eV, as often high as low. MgO's was about 3 eV too low, and that of an oxide of Al and Ti 1.5 eV too high. So a change in the barrier for electrons between insulators was no better than predicting none. Where our DFT code holds a lanthanide's 4f shell in the core, it uses pslibrary's PAW files with an added f projector. That projector was set by agreement with VASP, so a repeat in VASP isn't wholly independent.", "caveats": ["The learned potential treated Pr as La. DFT has Pr with its 4f shell in the core, so the edges leave out any 4f levels.", "By our own rule, a cell is partly crystallised if its cations' strongest Bragg peak is over half a perfect crystal's. Glassy ones have 0.15 to 0.4 of it, and some lie between.", "The hybrid's gaps of these glasses can miss those of real films by about 2 eV either way. Silica's is 9.9 eV against a measured 8.9 (Afanas'ev and Stesmans, 2000), and MgO's barriers on GaN are 2.3 eV for holes and 0.1 for electrons, against a measured 1.2 and 2.8 (Supardan and colleagues, 2019)."], "percent_of_stacks_with_a_gap": 100.0, "channel_gap_ev": 3.137, "values": {"electron_barrier_ev": 0.339, "hole_barrier_ev": 1.869, "insulator_gap_ev": 5.345, "density_g_cm3": 5.675, "optical_permittivity": 3.821}, "standard_errors_of_sampling": {"electron_barrier_ev": 0.18, "hole_barrier_ev": 0.167, "insulator_gap_ev": 0.121, "density_g_cm3": 0.032, "optical_permittivity": 0.015}, "partly_crystallised_but_counted_with_the_rest": {"stacks": "0 of 10", "cells_of_the_glass": "0 of 6"}, "definitions": "The barrier for holes is the channel's valence edge less the insulator's, and that for electrons is the insulator's conduction edge less the channel's. By our own rule, the glass's valence edge passes over one filled level for every 20 anions, which in oxides usually puts it 0.2 to 0.7 eV under the highest, and with nitrogen can put it further. Its conduction edge passes over up to as many empty levels that are spread over fewer than ten atoms.", "run_times": ["r²SCAN and HSE06 on the channel's crystal in our DFT code (8 atoms): 8 s on 16 vCPUs (Intel Xeon).", "melt, quench and vibrations of the glass with PET-MAD, 6 runs (100 atoms): 1,704 to 2,248 s each on 4 vCPUs (AMD EPYC).", "r²SCAN relaxation of the glass in our DFT code, 6 runs (100 atoms): 174 to 504 s each on 16 vCPUs (AMD EPYC).", "levels of the glass in our DFT code, once with HSE06 and twice with dielectric-dependent PBE0, 6 runs (100 atoms): 369 to 970 s each on 16 vCPUs (AMD EPYC, Intel Xeon).", "melt and quench of the insulator on the channel with PET-MAD, 10 runs (280 atoms): 522 to 3,411 s each on 16 vCPUs (AMD EPYC, Intel Xeon).", "r²SCAN relaxation of the stack in our DFT code, 10 runs (376 atoms): 216 to 668 s each on 16 vCPUs (AMD EPYC, Intel Xeon)."]}